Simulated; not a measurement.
{"formula": "Ca2FeSbO6", "space_group": "P2_1/c", "property": "Bader charges", "method": {"name": "r²SCAN+U (U = 2.5 eV on Fe), with Bader's analysis of the density", "program": "our DFT code", "known_error": "In our tests on over 100 crystals, our DFT code's and VASP's mean charges of an element differed by 0.01 e in the median, and by about 0.3 e at most, in perchlorates, where our DFT code's match a calculation with all the electrons."}, "notes": ["A Bader charge is not an oxidation state: in a salt it's usually smaller, and in an alloy it also counts how the atoms share the space.", "Our own script averages the atoms' charges, and gives any maximum of the density on a bond between two like atoms of a non-metal or metalloid to those atoms.", "The values leave out spin–orbit coupling.", "The remaining notes are on the crystal's structure and ground state.", "In our tests on oxides, the gap in r²SCAN with a U missed measured ones by 0.5 eV on average, and was about as often too wide as too narrow.", "r²SCAN+U can choose the wrong magnetic order, or give one to a crystal that really has none."], "values": {"mean_charges_e": {"Ca": 1.61, "Fe": 1.96, "Sb": 3.04, "O": -1.37}, "mean_basin_volumes_Å3": {"Ca": 11.4, "Fe": 7.5, "Sb": 8.7, "O": 13.0}}, "structure": {"cell": {"a": 5.429, "b": 5.559, "c": 9.442, "beta": 124.93}, "sites": [["Ca", "4e", 0.2373, 0.0496, 0.7494], ["Fe", "2a", 0, 0, 0], ["Sb", "2d", 0.5, 0, 0.5], ["O", "4e", 0.1593, 0.2024, 0.4534], ["O", "4e", 0.2522, 0.7082, 0.4518], ["O", "4e", 0.3433, 0.0284, 0.2525]], "relaxed_in": "r²SCAN+U (U = 2.5 eV on Fe)", "starting_structure": "a calculated one from the Materials Project"}, "ground_state": {"method": "r²SCAN+U", "program": "our DFT code", "energy_above_hull_meV_per_atom": 0, "magnetic_order": "antiferromagnetic"}, "run_times": {"this_property": ["Our DFT code, r²SCAN+U single point with Bader charges (40 atoms, 96 k-points, spin-polarised): 80 s on 16 vCPUs (AMD EPYC)."]}}